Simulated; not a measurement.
{"step": "SiH3Cl* → SiH2Cl* + H*", "covered_by": "N(CH3)2*, 5 in the cell, or 3.7 a nm²", "face": "Mo₃Si(110)", "about": "Part of a network of reactions for the thermal atomic layer deposition of Mo3Si on itself. The slab was cut from the crystal at rev-vdW-DF2's lattice (a = 4.891 Å), and is 6.7 Å thick, with its lowest 44% of atoms held and Si outermost. In rev-vdW-DF2 it had the lowest surface energy of 15 endings of 5 low-index faces that aren't polar, each in its smallest cell, at chemical potentials midway between those of the film's equilibria with its two neighbouring solids. In rev-vdW-DF2's tests of this slab with Cl, CO and an adatom, a finer k-mesh than the energies' moved an energy of adsorption by up to 0.008 eV (0.5%), a wider cell (where the site was the same) by 0.005 eV (0.3%), and more held layers by 0.05 eV (3.1%), where the percentages are of those energies' mean size.", "method": "Plane-wave PAW DFT in our DFT code. rev-vdW-DF2 made the structures and vibrations, from starts that learned potentials proposed, and r²SCAN+rVV10, optB88-vdW and RPBE are single points on those structures. optB88-vdW is close kin to rev-vdW-DF2, so their agreement shows little. RPBE has no dispersion, so it binds large fragments too weakly, to the slab and to each other. A star marks what is adsorbed. Energies are electronic, with no zero-point energy unless they say so. PET-MAD ran with D3 dispersion. The slab is Mo48Si24, with its lowest 32 atoms held, in a cell of 1.35 nm² by 22.5 Å, with a dipole correction. Its k-mesh is 2×2 shifted for structures and 3×3 shifted for energies, which are extrapolated from a Gaussian smearing of 0.2 eV. Each energy had a search for lower electronic states. rev-vdW-DF2's also tested for a magnet, and the other methods have spin only where it found one. In a bond or a structure the slab's atoms are marked (s) and the layer's (l), and z is from the slab's highest atom under the layer alone. Atoms count as bonded within 1.22 times the sum of their covalent radii plus 0.1 Å, and hollows of different stacking aren't told apart. Wavenumbers are with the slab held still, so by the reduced mass the stretch of a bond to one of its atoms is too low, by up to about half where that atom is much the lighter. The layer is held still too, so the stretch of a heavy atom's bond to one of its light atoms can be several times too low. The layer's copies are spectators, and whatever the equation names is added to them. Every structure has that same count, which stay whole on the slab but are arranged anew, and its energy is taken against the layer alone, as its own search arranged it, which needn't be the lowest way. What is added can squeeze the spectators into the rest of a small cell, which can cost more than on a wide face at this coverage. Only a metal atom that is added, bare or in a complex, may bond to spectators, and not if one of its ligands is their like. Any other bond to one counts as another species, and so as another step. Whether such a layer would form, or last at a process's temperature, isn't tested here. Each reactant and product is at its lowest found, in a cell of its own with the whole layer. But SiH3Cl* was sought by landing the free molecule, so a lower form may lie behind a barrier. A path may pass through such a form, and the values still count from the given one.", "the_layer_alone_in_rev-vdW-DF2": {"copies_by_their_bonds": {"N to 1 Mo and 1 Si": 3, "N to 1 Si": 2}}, "search": "The learned potential PET-MAD began 18 scans and 40 guesses with the bonds half made, tried tops in 64 further arrangements of the spectators, and refined the lowest. DFT tried 2 of its lowest paths, and a lower one may exist. Moves between sites, of the spectators too, are taken to be faster than the step.", "known_errors": ["Against 15 barriers of small molecules on Ru, Rh, Ir and NiAl, derived from measurements (three are those of functionals that match molecular beams, one of them RPBE), the mean absolute error was 0.41 eV (46% of the mean size) in rev-vdW-DF2, 0.50 (55%) in r²SCAN+rVV10, 0.35 (39%) in optB88-vdW and 0.16 (18%) in RPBE. On average rev-vdW-DF2 put the 7 from the gas 0.56 eV (77%) too low, the 5 splittings on the surface 0.29 eV (31%) too low and the 3 recombinations 0.28 eV (22%) too high. In rev-vdW-DF2, 29 differences between them of over 0.2 eV (0.87 on average) were 58% off, and 86% had the right sign. So rev-vdW-DF2 missed our pass mark (0.2 eV and 25%, with differences under 50% off and 85% right in sign). RPBE met it. Trends between faces are barely tested. No measured case had a halogen, a precursor or a large ligand, or was on Mo or a silicide.", "That check is of clean faces. Among spectators only two values were checked, water's binding among O on Ru and CO's barrier to burning among O on Rh (with 0.44 of a layer, against the measured 0.5), and the mean absolute error was 0.18 eV (20% of the mean size) in rev-vdW-DF2, 0.33 (37%) in r²SCAN+rVV10, 0.18 (21%) in optB88-vdW and 0.27 (30%) in RPBE. These are too few for a pass.", "A lower arrangement may exist. A fragment that is no step's reactant has seldom had such a start.", "Of 161 random states and tops on covered faces, a search twice as long from another seed found one lower by over 0.1 eV for 29 (18%), by 1.12 eV at most, and only a higher one for 25. It found one for 1 of the 2 that had none.", "In 14 random cases with no spin in the narrower cells, VASP's r²SCAN+rVV10 gave the saddles' heights over their two ends within 0.008 eV of this program's on average (1.0% of their mean size), and 0.04 eV at worst."], "outcome": "The top is a saddle that was converged on DFT's forces, with a negative curvature along its mode. DFT relaxations from its two sides gave the structures before and after it. Those could stop at 0.05 eV/Å, so either may be a shelf and no true minimum.", "top_above_the_reactants_eV": {"covered": {"rev-vdW-DF2": 0.3, "r²SCAN+rVV10": 0.29, "optB88-vdW": 0.32, "RPBE": 0.47, "range": "0.18 eV, 52% of their mean size (0.03 eV without RPBE)"}, "clean": {"rev-vdW-DF2": 0.17, "r²SCAN+rVV10": 0.21, "optB88-vdW": 0.17, "RPBE": 0.16}}, "top_above_the_free_molecule_eV": {"covered": {"rev-vdW-DF2": -0.95, "r²SCAN+rVV10": -1.15, "optB88-vdW": -0.89, "RPBE": 0.17, "range": "1.32 eV, 167% of their mean size (0.26 eV without RPBE)", "signs": "differ, but only by RPBE's"}, "clean": {"rev-vdW-DF2": -1.4, "r²SCAN+rVV10": -1.48, "optB88-vdW": -1.26, "RPBE": -0.73}}, "top_above_the_products_eV": {"covered": {"rev-vdW-DF2": 0.08, "r²SCAN+rVV10": 0.03, "optB88-vdW": 0.12, "RPBE": 0.32, "range": "0.29 eV, 211% of their mean size (0.09 eV without RPBE)"}, "clean": {"rev-vdW-DF2": -0.09, "r²SCAN+rVV10": -0.11, "optB88-vdW": -0.1, "RPBE": -0.13}}, "reaction_energy_eV": {"covered": {"rev-vdW-DF2": 0.22, "r²SCAN+rVV10": 0.27, "optB88-vdW": 0.2, "RPBE": 0.16, "range": "0.11 eV, 52% of their mean size (0.07 eV without RPBE)", "signs": "agree"}, "clean": {"rev-vdW-DF2": 0.25, "r²SCAN+rVV10": 0.32, "optB88-vdW": 0.27, "RPBE": 0.29}}, "rise_of_the_top_from_the_clean_face_eV": {"rev-vdW-DF2": 0.46, "r²SCAN+rVV10": 0.34, "optB88-vdW": 0.38, "RPBE": 0.91, "range": "0.57 eV, 109% of their mean size (0.12 eV without RPBE)", "signs": "agree"}, "entrance": "PET-MAD pressed the molecule through the layer onto the slab and lifted it off in several ways, and DFT relaxed only the highest point of the lowest one or two, with the height of its centre held and springs that keep its bonds from stretching far, which can raise it. A point whose layer then moved by over 0.8 Å is passed over, so the easiest way in may be lower. It lay 4.5 Å from the slab, and at -0.09 eV against the free molecule in rev-vdW-DF2. So no clear barrier over the gas was seen, but the potential may hide one further in. The layer moved by up to 0.7 Å in that relaxation, so a point further in may lie higher.", "rates": {"about": "By transition-state theory, at kT/h over the highest in free energy of the top and the two sides, with no tunnelling, diffusion or count of equivalent paths. Where two fragments meet, a constant is per site, and is to be multiplied by both coverages. The adsorbate's atoms vibrate harmonically on a rigid slab, with imaginary modes and those under 50 cm⁻¹ raised to that, which understates the entropy of what is loosely bound. They leave out the layer's own vibrations and the entropy of its arrangements.", "°C": [200, 300, 400], "forward": {"rev-vdW-DF2_zero_point_change_to_the_top_eV": -0.06, "rev-vdW-DF2_prefactor_over_the_top_at_300_°C_per_s": "1.1e+13", "log10_rate_constant_per_s": {"rev-vdW-DF2": [10.4, 10.9, 11.3], "r²SCAN+rVV10": [10.5, 11.0, 11.4], "optB88-vdW": [10.2, 10.8, 11.2], "RPBE": [8.6, 9.4, 10.0], "range": [1.9, 1.6, 1.4], "range_without_RPBE": [0.3, 0.2, 0.2]}}, "backward": {"rev-vdW-DF2_zero_point_change_to_the_top_eV": -0.03, "rev-vdW-DF2_prefactor_over_the_top_at_300_°C_per_s": "7.5e+12", "log10_rate_constant_per_s": {"rev-vdW-DF2": [12.3, 12.5, 12.6], "r²SCAN+rVV10": [12.8, 12.9, 12.9], "optB88-vdW": [11.9, 12.1, 12.3], "RPBE": [9.8, 10.4, 10.8], "range": [3.0, 2.5, 2.1], "range_without_RPBE": [0.9, 0.8, 0.6]}}, "from_the_gas": {"about": "Of an ideal gas that is trapped at every collision, and then either leaves or takes this step, on 15 sites a nm². It assumes a free way to where the path begins, which may be a ready hole in the layer, so the real chance may be orders of magnitude lower.", "collisions_per_site_and_s_at_10_Pa": [9900.0, 9000.0, 8300.0], "log10_chance_per_collision_if_the_way_in_is_free": {"rev-vdW-DF2": [0.0, 0.0, 0.0], "r²SCAN+rVV10": [0.0, 0.0, 0.0], "optB88-vdW": [0.0, 0.0, 0.0], "RPBE": [-6.0, -5.6, -5.3], "range": [6.0, 5.6, 5.3], "range_without_RPBE": [0.0, 0.0, 0.0]}}}, "in_rev-vdW-DF2": {"apart": {"SiH3Cl*": "Si to 2 Mo and 2 Si; H to 1 Mo (×2)", "H*": "H to 3 Mo", "SiH2Cl*": "Si to 2 Mo and 2 Si; H to 1 Mo"}, "along_the_path": {"before": {"eV_against_the_top_on_the_structures_mesh": -0.06, "parting_Si1–H2_Å": 1.75, "bonded": "Si to 2 Mo and 2 Si; H to 1 Mo (×2)"}, "top": {"eV_against_the_top_on_the_structures_mesh": 0.0, "parting_Si1–H2_Å": 2.24, "bonded": "Si to 2 Mo and 2 Si; H to 1 Mo (×2)"}, "after": {"eV_against_the_top_on_the_structures_mesh": 0.0, "parting_Si1–H2_Å": 2.41, "bonded": "Si to 2 Mo and 2 Si; H to 1 Mo and 1 Si; H to 1 Mo"}}, "at_the_top": {"bonds_to_the_slab_Å": {"Si1–Mo(s)": [2.48, 2.73], "Si1–Si(s)": [2.71, 2.78], "H2–Mo(s)": [1.77], "H3–Mo(s)": [1.86]}, "own_bonds_Å": {"Si1–H3": 1.63, "Si1–H4": 1.5, "Si1–Cl5": 2.16}, "bader_charge_e": -0.64, "bader_charges_e": {"Si1": 1.64, "H2": -0.32, "H3": -0.57, "H4": -0.64, "Cl5": -0.75}, "work_function_eV": {"the_layer_alone": 3.42, "with_it": 3.91}, "wavenumbers_cm-1": "314i 81 110 144 223 288 420 558 581 672 804 1425 1476 1682 2069", "to_the_nearest_spectators_Å": ["H3–H(l) 2.06", "H4–H(l) 2.66", "Cl5–H(l) 2.88"], "structure_Å": "Si1 0.00 0.00 1.45; H2 0.86 -2.01 0.97; H3 -0.47 1.54 1.15; H4 -1.09 -0.29 2.44; Cl5 1.52 0.41 2.93; Mo(s) 0.41 -1.33 -0.61; Mo(s) -0.41 1.62 -0.70; Si(s) -2.04 -0.49 -0.26; Si(s) 2.01 0.80 -0.29; H(l) -0.41 2.62 2.91; H(l) -3.65 -0.97 2.20; H(l) 2.56 -2.27 2.83"}}, "notes": ["Where a top lies below the reactants or the products, the barrier is only the rise to the higher of those."], "doubts": ["Some of these results are doubtful; see the notes after them."], "notes_on_the_results": {"doubts": ["In rev-vdW-DF2 1 of 5 starts of SiH3Cl* didn't stay as they were. The lowest of those bonded to a spectator, or changed or pushed off one, 0.46 eV above the given state."]}, "run_times": ["a search for a fragment's layers with the learned potential PET-MAD (162 atoms): 3,865 s on 16 vCPUs (AMD EPYC).", "anneals by molecular dynamics, and relaxations with a learned potential, and not DFT (117 atoms): 123 s on one shared H100.", "relaxations with a learned potential, and not DFT (117 atoms): 2 s on one shared H100.", "rev-vdW-DF2 relaxation of a slab in our DFT code, 5 runs (117 atoms): 153 to 322 s each on 16 vCPUs (AMD EPYC, Intel Xeon).", "rev-vdW-DF2 single point on a slab in our DFT code, with a search for lower electronic states, 4 runs (117 to 122 atoms): 31 to 382 s each on 16 vCPUs (AMD EPYC).", "a search for a fragment's poses with the learned potential PET-MAD (77 atoms): 253 s on 16 vCPUs (AMD EPYC).", "a search for a step's saddles with the learned potential PET-MAD, 2 runs (77 to 122 atoms): 780 to 1,360 s each on 16 vCPUs (AMD EPYC).", "a search for a fragment's poses among spectators with the learned potential PET-MAD (122 atoms): 1,241 s on 16 vCPUs (AMD EPYC).", "rev-vdW-DF2 search for a saddle and its ends in our DFT code, with the learned potential PET-MAD choosing the steps (122 atoms): 1,596 s on 16 vCPUs (Intel Xeon).", "r²SCAN+rVV10 single point on a slab in our DFT code, with a search for lower electronic states, 2 runs (117 to 122 atoms): 253 to 651 s each on 16 vCPUs (Intel Xeon).", "optB88-vdW single point on a slab in our DFT code, with a search for lower electronic states, 2 runs (117 to 122 atoms): 50 to 58 s each on 16 vCPUs (AMD EPYC).", "RPBE single point on a slab in our DFT code, with a search for lower electronic states, 2 runs (117 to 122 atoms): 68 to 98 s each on 16 vCPUs (Intel Xeon).", "rev-vdW-DF2 force constants of an adsorbate by finite differences in our DFT code (122 atoms): 588 s on 16 vCPUs (Intel Xeon)."]}